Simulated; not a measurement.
{"guest": "C", "face": "NiAl(100)", "about": "C in place of Al, from the face inwards. That bears on whether it gathers at the face of a growing film of NiAl, or is buried in it. The face was cut from the crystal with a = 2.88 Å, with Al outermost.", "method": "Plane-wave PAW DFT in VASP 6.6.1, with its usual datasets at 450 eV. rev-vdW-DF2 made the structures, from the proposals of the learned potential PET-MAD. RPBE, BEEF-vdW and r²SCAN+rVV10 are single points on those, with all lengths scaled to each one's own lattice. The face is an ideal one, in a small cell with no other defect, and energies are electronic unless they say otherwise. The slab is Al40Ni32, 11.5 Å thick with its lowest 24 atoms held, in a cell of 0.66 nm² by 25 Å. Its k-mesh is 3×3 for structures and 4×4 shifted for energies, which are extrapolated from a Gaussian smearing of 0.2 eV, and have a dipole correction. The slab's runs have no spin, and each state was tested for a magnet from one start in rev-vdW-DF2. Against rev-vdW-DF2's, lengths are +1.3% in RPBE, +0.7% in BEEF-vdW, -0.7% in r²SCAN+rVV10. The guest is counted from CH4 less 2 H2, in the gas, and the atom that it replaces from solid Al, which needn't be in equilibrium with this compound.", "search": "One Al atom was replaced in each of 3 of its planes. At each site, PET-MAD relaxed 32 starts up to 1.5 Å off the site, and DFT the lowest one or two that stayed within 2.4 Å of it and left the other atoms on theirs. Any structure in which whole planes of the film had slid was set aside, even if lower, since these values are for the unfaulted film. The guest may be lower between the atoms, on top of the face, or where a neighbour has filled the site, none of which is sought here, and nor is any barrier.", "known_errors": ["Our check against measurements, mostly quoted ones, had only lone atoms in pure metals, with no halogen and only two on a lattice site. It added the interstitials' zero-point energies. For the deepest H's energy against the enthalpy of solution in the bulk, in 14 cases (H), rev-vdW-DF2 was off by a mean 0.11 eV (24% of their mean size), and by 21% in the changes between them, which met our mark. The first figure is 42% in RPBE, 52% in BEEF-vdW and 23% in r²SCAN+rVV10. For the face's state against the deepest, beside the enthalpy of segregation, in 15 cases (C, S, Si and H), rev-vdW-DF2 was off by a mean 0.29 eV (23% of their mean size), and by 56% in the changes between them, which missed our mark. The first figure is 25% in RPBE, 25% in BEEF-vdW and 30% in r²SCAN+rVV10. Those on a lattice site were off by 0.70 eV (50%) and 0.75 eV (79%), against measurements that we had marked beforehand as weak.", "In random samples, the differences between a case's states and tops moved by a mean 0.01 eV (1% of their mean size) and at most 0.10 eV, in 174 cases, with two more k-points each way in rev-vdW-DF2. Lone atoms' formation energies then moved by a mean 0.01 eV (1% of their mean size) and at most 0.14 eV, in 171 cases. The Bader charges' grid wasn't tested.", "Our DFT code, a second code with its own datasets, differed on the energies between states and tops by a mean 0.02 eV (1% of their mean size) and at most 0.14 eV, in 122 cases, and in r²SCAN+rVV10 by a mean 0.02 eV (1% of their mean size) and at most 0.15 eV, in 122 cases. It didn't repeat the formation energies.", "On lattice sites, a larger slab moved those differences in rev-vdW-DF2 by a mean 0.11 eV (13% of their mean size) and at most 0.53 eV, in 18 cases, and the formation energies by a mean 0.09 eV (5% of their mean size) and at most 0.59 eV, in 20 cases.", "Between the atoms, a larger slab moved those differences in rev-vdW-DF2 by a mean 0.08 eV (4% of their mean size) and at most 0.37 eV, in 9 cases, and the formation energies by a mean 0.05 eV (4% of their mean size) and at most 0.20 eV, in 9 cases.", "With three times the starts, on the same potential, 1 of 119 states and 1 of 15 tops were new or over 0.05 eV lower."], "sites": [{"site_under_the_outermost_atoms_Å": 0.0, "the_guest_lies": "beside or over the vacancy, rather than in it", "formation_energy_eV": {"rev-vdW-DF2": 2.68, "RPBE": 2.91, "BEEF-vdW": 2.64, "r²SCAN+rVV10": 2.96, "range": "0.32 eV, 11% of their mean size", "signs": "agree"}, "energy_over_that_at_5.7_Å_eV": {"rev-vdW-DF2": -2.46, "RPBE": -2.59, "BEEF-vdW": -2.83, "r²SCAN+rVV10": -2.73, "range": "0.37 eV, 14% of their mean size", "signs": "agree"}, "in_rev-vdW-DF2": {"move_off_the_site_Å": 2.39, "height_over_the_clean_face's_outermost_atoms_Å": 0.57, "nearest_neighbours_Å": {"Al": [1.95, 1.96, 1.96], "Ni": [2.13]}, "bader_charge_e": -2.2, "largest_move_of_a_film_atom_Å": 0.3, "it_and_its_neighbours_Å": "C 0.00 0.00 0.57; Al 0.00 1.89 0.09; Al 1.85 -0.42 0.08; Al -1.85 -0.43 0.08; Ni 0.00 -0.20 -1.55"}}, {"site_under_the_outermost_atoms_Å": 2.9, "the_guest_lies": "in the site", "formation_energy_eV": {"rev-vdW-DF2": 4.76, "RPBE": 5.14, "BEEF-vdW": 5.11, "r²SCAN+rVV10": 5.36, "range": "0.60 eV, 12% of their mean size", "signs": "agree"}, "energy_over_that_at_5.7_Å_eV": {"rev-vdW-DF2": -0.38, "RPBE": -0.36, "BEEF-vdW": -0.37, "r²SCAN+rVV10": -0.32, "range": "0.06 eV, 17% of their mean size", "signs": "agree"}, "in_rev-vdW-DF2": {"move_off_the_site_Å": 0.72, "height_over_the_clean_face's_outermost_atoms_Å": -3.5, "nearest_neighbours_Å": {"Ni": [2.0, 2.01, 2.01, 2.01, 2.03, 2.03], "Al": [2.3]}, "bader_charge_e": -0.95, "largest_move_of_a_film_atom_Å": 0.89, "it_and_its_neighbours_Å": "C 0.00 0.00 -3.50; Ni -1.24 -0.47 -2.00; Ni 1.95 -0.16 -3.97; Ni 0.15 -1.95 -3.97; Ni 0.47 1.24 -2.00; Ni 0.24 1.81 -4.39; Ni -1.81 -0.24 -4.39; Al 0.23 -0.23 -5.78"}}, {"site_under_the_outermost_atoms_Å": 5.7, "the_guest_lies": "beside or over the vacancy, rather than in it", "formation_energy_eV": {"rev-vdW-DF2": 5.13, "RPBE": 5.5, "BEEF-vdW": 5.47, "r²SCAN+rVV10": 5.68, "range": "0.55 eV, 10% of their mean size", "signs": "agree"}, "in_rev-vdW-DF2": {"move_off_the_site_Å": 0.86, "height_over_the_clean_face's_outermost_atoms_Å": -6.59, "nearest_neighbours_Å": {"Ni": [1.82, 1.95, 1.95, 1.97, 2.09], "Al": [2.02]}, "bader_charge_e": -1.05, "largest_move_of_a_film_atom_Å": 1.37, "it_and_its_neighbours_Å": "C 0.00 0.00 -6.59; Ni 0.86 0.00 -4.99; Ni 0.03 1.90 -7.00; Ni 0.03 -1.91 -7.00; Ni -1.91 0.00 -7.03; Al 0.01 0.00 -8.60; Ni 2.01 0.00 -7.17"}}], "doubts": ["Some of these results are doubtful; see the notes after them."], "notes_on_the_results": {"doubts": ["The clean slab may be a magnet, as its test with spin gave no usable energy.", "The state at 2.9 Å isn't the lowest that was found. A structure with one of the film's atoms moved by over 1.5 Å lies 0.32 eV lower, in rev-vdW-DF2 on the structures' mesh, and such structures weren't sought for themselves.", "The state at 5.7 Å has one of the film's atoms 1.4 Å off its site, so its energy includes that rearrangement.", "The state at 5.7 Å isn't the lowest that was found. A structure with one of the film's atoms moved by over 1.5 Å lies 0.11 eV lower, in rev-vdW-DF2 on the structures' mesh, and such structures weren't sought for themselves."]}, "run_times": ["rev-vdW-DF2 single points on a crystal at several volumes in VASP, 2 runs (1 to 2 atoms): 364 to 381 s each on 16 vCPUs (AMD EPYC).", "RPBE single points on a crystal at several volumes in VASP, 2 runs (1 to 2 atoms): 19 to 28 s each on 16 vCPUs (AMD EPYC).", "BEEF-vdW single points on a crystal at several volumes in VASP, 2 runs (1 to 2 atoms): 347 to 385 s each on 16 vCPUs (AMD EPYC).", "r²SCAN+rVV10 single points on a crystal at several volumes in VASP, 2 runs (1 to 2 atoms): 86 to 100 s each on 16 vCPUs (AMD EPYC).", "a search with the learned potential PET-MAD, 4 runs (72 atoms): 48 to 136 s each on 16 vCPUs (AMD EPYC, Intel Xeon).", "rev-vdW-DF2 relaxation of a slab in VASP, with the learned potential PET-MAD choosing the steps, 9 runs (72 atoms): 341 to 940 s each on 16 vCPUs (AMD EPYC, Intel Xeon).", "rev-vdW-DF2 single point on a slab in VASP, with Bader's charges by critic2, 4 runs (72 atoms): 492 to 576 s each on 16 vCPUs (AMD EPYC, Intel Xeon).", "RPBE, BEEF-vdW and r²SCAN+rVV10 single points on a slab in VASP, 4 runs (72 atoms): 1,204 to 2,628 s each on 16 vCPUs (AMD EPYC, Intel Xeon).", "rev-vdW-DF2 test for spin in VASP, 4 runs (72 atoms): 1,489 to 7,869 s each on 16 vCPUs (AMD EPYC, Intel Xeon).", "rev-vdW-DF2 relaxation of a molecule, and its single points in four functionals, in VASP, 2 runs (2 to 5 atoms): 132 to 153 s each on 16 vCPUs (AMD EPYC)."]}